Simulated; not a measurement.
{"defect": "a vacancy of O", "passivant": "H", "place": "0.3 Å into the amorphous SiO₂ from interface 1, strained Si₀.₇₅Ge₀.₂₅(110) under SiO₂", "stack": "SiO₂ on strained Si₀.₇₅Ge₀.₂₅(110)", "series": ["the passivants of one O vacancy (at O161, a vacancy of O) in a stack of SiO₂ on strained Si₀.₇₅Ge₀.₂₅(110), by the passivant"], "model": "The clean cell has 231 atoms and is 10.9 × 11.5 Å in the plane. It repeats 19 Å of Si₀.₇₅Ge₀.₂₅ and 12 Å of amorphous SiO₂, with no vacuum. In the plane the Si₀.₇₅Ge₀.₂₅ has r²SCAN's lattice constant of Si (a = 5.444 Å). The alloy has its share of Ge in each plane, at random, but its atoms that bond to the film's anions are all Si, and so are those that bear H. Its band edges are those of a 16-atom cell, which in r²SCAN lay within 0.06 eV (about 10% of the gap) of the mean of six random 64-atom ones. The film is one small, fully bonded network of about 2.3 g/cm³, which stands in for the glass. The channel's atoms with one, two and three bonds to O number 10, 1 and 0 at interface 1, and 10, 0 and 0 at interface 2. The cell has the bonds of a model of SiO₂ on Si(110). That is one of 48 networks that were annealed by switching bonds under a model of springs, with six H atoms on chosen sorts of site. The learned potential PET-MAD relaxed the lowest, and r²SCAN chose among eight for a low energy, a clean gap, a small field in the channel and a usual density. The cell was aged until 47 anneals and pushes with PET-MAD proposed nothing that r²SCAN put 0.01 eV lower. r²SCAN then relaxed its atoms and its period. A real interface has many local structures, and this is only one.", "method": "Plane-wave PAW DFT in our DFT code, with waves that fade out about a cutoff of 510 eV and end at 561, the one k-point (¼, ¼, ¼) and 0.01 eV of Gaussian smearing. The meta-GGA r²SCAN and the screened hybrid HSE06 each relaxed all the atoms, at a fixed lattice. The learned potential PET-MAD, which knows no charge, relaxed 46 starts of the bare defect and 48 with the passivant, and proposed their forms. Rough neutral single points, and then the relaxed states' orbitals, suggested which charges could be stable with the Fermi level between about -1.6 and 2.5 eV on HSE06's scale below. No charge past ±4 was tried, nor past ±2 in a cell that differs from the clean one only by an O atom or an added H. r²SCAN relaxed the likeliest forms, and any that were built by rule, with the charge +2, +1, 0, −1 or −2 when bare and +1, 0 or −1 with the passivant. In each charge that the bare defect or the passivated one held, it also relaxed any new form among the lowest two that another learned potential found from those forms and 32 or more distortions. For the bare and the passivated defect that search had two rounds, whose starts and forms are counted together, repeats included. The second had more and other distortions, and handed up to twice as many forms to r²SCAN. HSE06 relaxed the lowest of them, and further starts. Each charge's lowest state was then solved again with a free spin and a search for lower electronic states. A charge counts only if it stays at the defect, and its periodic images are removed by this study's own solution of Komsa and Pasquarello's model for layered dielectrics. The single points are only of the charges that HSE06 holds. So small a cell can't show a shallow level. A layer's band edges are calculated apart, in the same functional on a k-mesh, and lined up by the potential at its inner atoms. They are the bulk material's, and lack a thin layer's confinement, though a monolayer's are those of the lone sheet. A crystal's have r²SCAN's shift from spin–orbit coupling, which nothing else has, and a glass's lie in the tails of its bands. No energy has vibrations or temperature.", "known_errors": "Against 10 measured activation energies of H₂'s reaction with dangling bonds and of the H's loss, with zero-point terms, HSE06 was 0.35 eV off on average (16% of their size). That missed our marks, but beat predicting no change between like cases. The others' mean misses were: HISS 0.36 eV (17%), r²SCAN 0.39 eV (18%). At the Si and Ge of a channel, its barriers counted from H₂ in the gas were on average 0.33 eV too low (21%), and its energies to free an H atom 0.48 eV too high (18%). Some of the measured barriers count from H₂ dissolved in the oxide, which could move that first error by 0.1 eV (6%) either way. Those are all in Si, SiGe, SiC or SiO₂, and no other material's, passivant's or step's energy was checked. r²SCAN's anharmonic X–H stretches were on average 2.6% from 12 measured ones, some of them on free surfaces. That failed our check, as it did no better between like cases than predicting no change. Against 10 measured levels of dangling bonds at Si and SiC under SiO₂, HSE06 was 0.58 eV off on average (28% of the gap). That failed our check, as it did no better between like cases than predicting no change. On Si its +1/0 levels were on average 0.31 eV too low (28%), and its 0/−1 levels 0.13 eV too high (12%). On SiC those of a C adatom over a second-layer C, which may not be the measured centre, were 2.01 eV too high (62%). Against 46 measured levels of main-group defects in bulk crystals, placed in the middle of such stacks' channels, HSE06 gave a value for 43, and was 0.13 eV off on average (7% of the gap). That missed our marks, but beat predicting no change between like cases. Against 24 measured levels of transition metals placed likewise, HSE06 was 0.18 eV off on average (13% of the gap). That passed our check. Against 9 measured levels in insulators, which are less surely assigned, HSE06 gave a value for 7, and was 0.54 eV off on average (8% of the insulator's calculated gap), mostly too low. That missed our marks, but beat predicting no change between like cases. Against 36 measured valence offsets at insulators, HSE06 was 0.73 eV off on average (36% of their size), mostly too low. That missed our marks, but beat predicting no change between like cases. HSE06's isotropic hyperfine couplings were a median of 22% from 9 measured ones. That missed our marks, but beat predicting no change between like cases. A 4×4 k-mesh moved r²SCAN's formation energies of seven defects by up to 0.03 eV (about 1%) in a stack on Si that is 12 Å wide, and a Si vacancy's by 0.18 eV (about 5%) in one of 11 Å. The search for forms had one round unless the method says two, and it can miss a lower one, above all in a glass. After one round, a harder search put some charge over 0.1 eV lower in r²SCAN in 18 of 70 random defects, by 0.55 eV on average (19% of those formation energies) and up to 1.3. After two, a third round did so in 8 of 50 others, by 0.47 eV on average (23% of those formation energies) and up to 1.0. A state with fewer than two unpaired electrons had our DFT code's light search for lower electronic states, and its standard one lowered none of 180 such states. In 139 defects, VASP's r²SCAN levels on the same structures differed by 0.02 eV on average (0.8% of the first layer's HSE06 gap). In 73 cases drawn at random, a wider search from another seed found a passivated form over 0.1 eV lower in r²SCAN for 21, by up to 3.44 eV (74% of its binding energy). In 69 cases, VASP's r²SCAN binding energy on the same structures differed by 0.03 eV on average (0.5%).", "notes": ["The lone interstitial: In HSE06's charge +1 it brings the new bond O128–H232.", "Bare: In HSE06 these atoms have left their sites in the clean stack, by up to 2.3 Å: in charge −1 and −2, O205. The energies and levels of such a charge include that rearrangement.", "Bare: The defect may have further levels in its own layer's wider gap, since a charge whose orbital lies in the bands of Si₀.₇₅Ge₀.₂₅ can't be kept on it here.", "Bare: At a level outside the gap of Si₀.₇₅Ge₀.₂₅, one of the two charges would in time give its carrier to those bands. It stays at the defect here, since this thin cell's gap is wider or its own atoms hold it.", "With the passivant: The defect may have further levels in its own layer's wider gap, since a charge whose orbital lies in the bands of Si₀.₇₅Ge₀.₂₅ can't be kept on it here."], "conventions": "Edges, levels and orbitals count from each functional's own valence edge of Si₀.₇₅Ge₀.₂₅, where that layer comes nearest to the bare defect, though a lone interstitial inside that layer counts from the edge at its own place. A built-in field makes that edge vary with depth, which moves any energy that changes the charge. A binding energy is what it takes to remove the passivant, and a reaction energy is negative where passivation gives energy off. An energy at an edge or at mid-gap has the Fermi level there in Si₀.₇₅Ge₀.₂₅, and each defect in its lowest held charge. Atoms keep their numbers in the clean stack, added ones follow those, and z runs across the layers. Each near atom is at its periodic image nearest the defect, so a bond may cross the cell's edge. An IAO charge is an atom's charge in our DFT code's intrinsic atomic orbitals.", "band_edges_eV": {"HSE06": {"Si₀.₇₅Ge₀.₂₅": {"valence": 0.0, "conduction": 0.9}, "amorphous SiO₂": {"valence": -3.81, "conduction": 3.66}}, "HISS": {"Si₀.₇₅Ge₀.₂₅": {"valence": 0.0, "conduction": 1.16}, "amorphous SiO₂": {"valence": -4.31, "conduction": 4.23}}, "TASK": {"Si₀.₇₅Ge₀.₂₅": {"valence": 0.0, "conduction": 0.82}, "amorphous SiO₂": {"valence": -3.56, "conduction": 4.94}}, "r²SCAN": {"Si₀.₇₅Ge₀.₂₅": {"valence": 0.0, "conduction": 0.55}, "amorphous SiO₂": {"valence": -3.2, "conduction": 3.16}}, "G₀W₀ from HSE06, in the bulk crystal, on HSE06's scale, with no like correction to the defect's levels": {"known_error": "G₀W₀'s edges aren't shown to be better than the hybrids'. It has no vertex terms or vibrations, its gap of Si is 1.41 eV, or 26% over the 1.12 measured at room temperature, and a start from r²SCAN made seven crystals' gaps 6 to 15% narrower.", "Si₀.₇₅Ge₀.₂₅": {"valence": -0.55, "conduction": 0.61}}}, "binding_energy_eV": {"against a free H atom": {"with both in charge 0": {"HSE06": 1.45, "HISS": 1.51, "r²SCAN": 1.61}, "with both in charge −1": {"HSE06": 3.29, "HISS": 3.22, "r²SCAN": 3.27}, "at the valence edge": {"HSE06": 1.86, "HISS": 2.07, "r²SCAN": 1.75}, "at mid-gap": {"HSE06": 1.45, "HISS": 1.51, "r²SCAN": 1.61}, "at the conduction edge": {"HSE06": 1.56, "HISS": 1.52, "r²SCAN": 1.61}}, "against interstitial H, as found at one place 5.2 Å into the amorphous SiO₂": {"at the valence edge, where HSE06 gives that the charge +1": {"HSE06": 0.43, "r²SCAN": 0.58}, "at mid-gap, where HSE06 gives that the charge +1": {"HSE06": 0.47, "r²SCAN": 0.72}, "at the conduction edge, where HSE06 gives that the charge +1": {"HSE06": 1.03, "r²SCAN": 1.0}}}, "reaction_energy_at_mid-gap_eV": {"exchanging atoms with H₂ molecules": {"HSE06": 0.81, "HISS": 0.75, "r²SCAN": 0.72}}, "effect on the gap of Si₀.₇₅Ge₀.₂₅": {"bare, it is neutral across the gap; with the passivant, it has a deep level in the gap": ["HSE06", "HISS", "TASK", "r²SCAN"]}, "lowest_held_charges_as_the_Fermi_level_rises_through_that_gap": {"bare": {"HSE06": ["0"], "HISS": ["0"], "TASK": ["0"], "r²SCAN": ["0"]}, "passivated": {"HSE06": ["+1", "0", "−1"], "HISS": ["+1", "0", "−1"], "TASK": ["+1", "0", "−1"], "r²SCAN": ["+1", "0", "−1"]}}, "charge_transition_levels_eV": {"bare": {"0/−1, which are never the lowest together in HSE06": {"HSE06": 2.62, "HISS": 2.86, "TASK": 2.71, "r²SCAN": 2.21}, "0/−2": {"HSE06": 1.79, "HISS": 2.08, "TASK": 1.78, "r²SCAN": 1.46}, "−1/−2, which are never the lowest together in HSE06": {"HSE06": 0.96, "HISS": 1.31, "TASK": 0.84, "r²SCAN": 0.71}}, "passivated": {"+1/0": {"HSE06": 0.41, "HISS": 0.56, "TASK": 0.18, "r²SCAN": 0.13}, "0/−1": {"HSE06": 0.79, "HISS": 1.14, "TASK": 0.53, "r²SCAN": 0.55}}}, "agreement_of_the_functionals": {"spread_of_the_binding_energy_at_mid-gap": "0.16 eV, or 11% of HSE06's binding energy", "all_give_the_reaction_with_the_elements_one_sign": true}, "bare_at_mid-gap_in_HSE06": [{"charge": "0", "net_spin_moment_mu_B": 0, "atoms": [{"atom": "Si137", "bonds_angstrom": {"O166": 1.614, "O179": 1.63, "O205": 1.64, "Si112": 2.425}, "bond_angles_degrees": [104.2, 105.7, 107.0, 112.6, 112.8, 113.6], "iao_charge": 1.47, "iao_charge_in_the_clean_stack": 1.81}, {"atom": "Si112", "bonds_angstrom": {"Si119": 2.347, "Si137": 2.425, "Ge101": 2.43, "Si109": 2.436}, "bond_angles_degrees": [88.0, 101.8, 102.9, 108.0, 108.8, 144.1], "iao_charge": -0.17, "iao_charge_in_the_clean_stack": 0.53}], "distances_across_the_defect_angstrom": {"Si137–Si112": 2.43}, "new_bonds_angstrom": {"Si112–Si137": 2.43}, "largest_move_of_a_host_atom_angstrom": {"within 5 Å": 0.47, "beyond": 0.17}, "included_correction_for_periodic_images_eV": 0.0}], "passivated_in_HSE06": [{"charge": "+1", "net_spin_moment_mu_B": 0, "atoms": [{"atom": "H232", "bonds_angstrom": {"Si137": 1.623, "Si112": 1.712}, "bond_angles_degrees": [142.2], "iao_charge": -0.18}, {"atom": "Si137", "bonds_angstrom": {"O166": 1.576, "O179": 1.589, "O205": 1.591, "H232": 1.623}, "bond_angles_degrees": [97.4, 101.6, 110.2, 113.2, 113.4, 119.6], "iao_charge": 1.71, "iao_charge_in_the_clean_stack": 1.81}, {"atom": "Si112", "bonds_angstrom": {"H232": 1.712, "Si119": 2.339, "Si109": 2.393, "Ge101": 2.409}, "bond_angles_degrees": [95.4, 98.1, 109.7, 115.3, 116.9, 119.6], "iao_charge": 0.15, "iao_charge_in_the_clean_stack": 0.53}], "distances_across_the_defect_angstrom": {"Si137–Si112": 3.15}, "new_bonds_angstrom": {"Si112–H232": 1.71, "Si137–H232": 1.62}, "largest_move_of_a_host_atom_angstrom": {"within 5 Å": 0.26, "beyond": 0.09}, "localised_orbitals": [{"eV": 0.86, "spin": "both", "filling": 0.0, "share_on_the_near_atoms": 0.66, "largest_shares": {"Si112": 0.25, "H232": 0.12, "Si109": 0.07, "Si137": 0.07}}], "included_correction_for_periodic_images_eV": 0.06}, {"charge": "0", "net_spin_moment_mu_B": 1, "atoms": [{"atom": "H232", "bonds_angstrom": {"Si137": 1.481}, "iao_charge": -0.21}, {"atom": "Si137", "bonds_angstrom": {"H232": 1.481, "O166": 1.599, "O179": 1.615, "O205": 1.621}, "bond_angles_degrees": [103.9, 105.0, 107.5, 111.0, 112.8, 116.3], "iao_charge": 1.58, "iao_charge_in_the_clean_stack": 1.81}, {"atom": "Si112", "bonds_angstrom": {"Si109": 2.318, "Si119": 2.34, "Ge101": 2.4}, "bond_angles_degrees": [109.5, 111.1, 118.3], "iao_charge": -0.06, "iao_charge_in_the_clean_stack": 0.53}], "distances_across_the_defect_angstrom": {"Si137–Si112": 3.48}, "new_bonds_angstrom": {"Si137–H232": 1.48}, "largest_move_of_a_host_atom_angstrom": {"within 5 Å": 0.37, "beyond": 0.12}, "hirshfeld_spins": {"Si112": 0.51, "Si109": 0.08}, "hyperfine_couplings_MHz": [{"atom": "Si112", "isotope": "Si-29", "isotropic": -316.1, "principal_values": [-447.0, -253.0, -248.3]}, {"atom": "Si137", "isotope": "Si-29", "isotropic": -129.0, "principal_values": [-144.3, -121.4, -121.3]}, {"atom": "Si100", "isotope": "Si-29", "isotropic": -39.2, "principal_values": [-48.3, -35.6, -33.5]}, {"atom": "H232", "isotope": "H-1", "isotropic": 0.3, "principal_values": [-12.7, -12.4, 26.1]}], "localised_orbitals": [{"eV": 0.0, "spin": "up", "filling": 1.0, "share_on_the_near_atoms": 0.66, "largest_shares": {"Si112": 0.35, "H232": 0.09, "Si109": 0.07, "Si100": 0.06}}, {"eV": 1.36, "spin": "down", "filling": 0.0, "share_on_the_near_atoms": 0.4, "largest_shares": {"Si112": 0.19, "H232": 0.04, "Si109": 0.04, "Si100": 0.04}}], "included_correction_for_periodic_images_eV": 0.0, "near_atoms_angstrom": {"H232": [-0.16, 0.27, -0.16], "Si137": [-0.66, 1.41, 0.65], "Si112": [1.3, -0.87, -1.1], "O166": [-0.12, 1.13, 2.13], "O179": [-2.26, 1.36, 0.45], "O205": [-0.01, 2.81, 0.15], "Si119": [2.5, 1.13, -1.08], "Ge101": [-0.28, -0.84, -2.9], "Si117": [1.01, 2.97, -1.16], "Si120": [-3.1, 1.16, -0.98], "O170": [-2.01, -2.82, 0.28], "O177": [-0.37, -2.66, 2.26], "Si98": [-1.73, 1.07, -2.91], "O186": [3.41, 1.28, 0.3], "Si109": [2.49, -2.87, -1.07], "Si159": [0.27, 1.58, 3.62], "Si155": [-1.01, -3.7, 1.2], "Ge106": [-0.39, 3.03, -3.04], "O193": [0.1, -4.43, 0.29]}}, {"charge": "−1", "net_spin_moment_mu_B": 0, "atoms": [{"atom": "H232", "bonds_angstrom": {"Si112": 1.521}, "iao_charge": -0.14}, {"atom": "Si137", "bonds_angstrom": {"O166": 1.621, "O179": 1.629, "O205": 1.645, "Si112": 2.393}, "bond_angles_degrees": [103.3, 103.4, 105.9, 109.7, 110.0, 123.0], "iao_charge": 1.43, "iao_charge_in_the_clean_stack": 1.81}, {"atom": "Si112", "bonds_angstrom": {"H232": 1.521, "Si119": 2.334, "Si137": 2.393, "Si109": 2.408}, "bond_angles_degrees": [90.6, 91.5, 92.9, 96.2, 109.5, 158.8], "iao_charge": -0.08, "iao_charge_in_the_clean_stack": 0.53}, {"atom": "Ge101", "bonds_angstrom": {"Si98": 2.408, "Si102": 2.431, "Ge89": 2.448}, "bond_angles_degrees": [99.1, 100.1, 101.1], "iao_charge": -0.27, "iao_charge_in_the_clean_stack": -0.12}], "distances_across_the_defect_angstrom": {"Si137–Si112": 2.39}, "new_bonds_angstrom": {"Si112–Si137": 2.39, "Si112–H232": 1.52}, "broken_bonds_angstrom": {"Ge101–Si112": 2.9}, "largest_move_of_a_host_atom_angstrom": {"within 5 Å": 0.84, "beyond": 0.82}, "included_correction_for_periodic_images_eV": -0.01}], "hydrogen's_vibrations_in_r²SCAN": {"charge": "0", "stretches_with_only_that_bond's_atoms_moving_per_cm": [{"bond": "Si137–H232", "length_angstrom": 1.483, "with_H": {"harmonic": 2086, "anharmonic_fundamental": 1949}, "with_D": {"harmonic": 1501, "anharmonic_fundamental": 1431}}], "harmonic_modes_of_its_H_with_all_other_atoms_held_per_cm": [773, 871, 2058], "their_zero_point_energy_eV": {"H": 0.229, "D": 0.162}}, "higher_forms_with_the_passivant": {"charge +1": {"r²SCAN": [{"eV_higher": 0.26, "net_spin_moment_mu_B": 0, "new_bonds_angstrom": {"Si112–Si137": 2.4, "O205–H232": 0.98}}, {"eV_higher": 0.4, "net_spin_moment_mu_B": 0, "new_bonds_angstrom": {"Si112–Si137": 2.41, "O179–H232": 0.98}}, {"eV_higher": 0.86, "net_spin_moment_mu_B": 0, "new_bonds_angstrom": {"Si112–Si137": 2.44, "O177–H232": 0.98}}, {"eV_higher": 1.01, "net_spin_moment_mu_B": 0, "new_bonds_angstrom": {"Si112–Si137": 2.4, "O166–H232": 0.97}}]}, "charge 0": {"r²SCAN": [{"eV_higher": 0.27, "net_spin_moment_mu_B": 1, "new_bonds_angstrom": {"Si112–H232": 1.49}}, {"eV_higher": 0.3, "net_spin_moment_mu_B": 1, "new_bonds_angstrom": {"Si112–H232": 1.49}}]}, "charge −1": {"r²SCAN": [{"eV_higher": 0.25, "net_spin_moment_mu_B": 0, "new_bonds_angstrom": {"Si137–H232": 1.46}}, {"eV_higher": 1.2, "net_spin_moment_mu_B": 0, "new_bonds_angstrom": {"Si117–Si137": 2.39, "Si142–O205": 1.61, "Si155–O176": 1.62, "O177–H232": 0.98}, "broken_bonds_angstrom": {"Si117–O205": 3.49, "Si142–O176": 2.84, "Si155–O177": 3.21}}, {"eV_higher": 1.61, "net_spin_moment_mu_B": 0, "new_bonds_angstrom": {"Si117–Si137": 2.36, "Si142–O205": 1.73, "O179–H232": 1.06}, "broken_bonds_angstrom": {"Si117–O205": 3.44}}, {"eV_higher": 1.94, "net_spin_moment_mu_B": 0, "new_bonds_angstrom": {"Si117–Si137": 2.34, "Si142–O205": 1.72, "O166–H232": 1.03}, "broken_bonds_angstrom": {"Si117–O205": 3.36}}, {"eV_higher": 2.07, "net_spin_moment_mu_B": 0, "new_bonds_angstrom": {"Si117–Si137": 2.36, "Si142–O205": 1.69, "O186–H232": 0.98}, "broken_bonds_angstrom": {"Si117–O205": 3.3}}]}}, "run_times": ["r²SCAN relaxation in our DFT code, 57 runs (230 to 232 atoms): 51 to 853 s each on 16 vCPUs (AMD EPYC, AMD EPYC 9755, AMD EPYC 9R45, Intel Xeon, Intel Xeon 6975P-C).", "search of the defect's forms with the learned potential PET-MAD, 7 runs (230 to 232 atoms): 158 to 440 s each on 16 vCPUs (AMD EPYC, Intel Xeon).", "r²SCAN single point with a search for lower states in our DFT code, 10 runs (230 to 232 atoms): 117 to 488 s each on 16 vCPUs (AMD EPYC, Intel Xeon).", "r²SCAN rough single points on the proposed forms in our DFT code, 18 runs (230 to 232 atoms): 20 to 194 s each on 16 vCPUs (AMD EPYC, AMD EPYC 9755, Intel Xeon).", "relaxations with a learned potential, and not DFT, 27 runs (230 to 232 atoms): 5 to 19 s each on one shared H100.", "HSE06 relaxation in our DFT code, 9 runs (230 to 232 atoms): 279 to 897 s each on 16 vCPUs (AMD EPYC, Intel Xeon, Intel Xeon 6975P-C).", "HSE06 single point with a search for lower states in our DFT code (231 atoms): 31 s on one H200.", "HSE06 single point with a search for lower states in our DFT code, 3 runs (230 atoms): 806 to 1,579 s each on 32 vCPUs (AMD EPYC, AMD EPYC 9755, Intel Xeon).", "HISS single point with a search for lower states in our DFT code, 5 runs (230 to 231 atoms): 47 to 60 s each on one H100.", "HISS single point with a search for lower states in our DFT code (231 atoms): 48 s on one H200.", "HISS single point with a search for lower states in our DFT code (230 atoms): 907 s on 32 vCPUs (Intel Xeon).", "TASK single point with a search for lower states in our DFT code, 4 runs (230 to 231 atoms): 124 to 332 s each on 16 vCPUs (AMD EPYC, AMD EPYC 9755).", "r²SCAN relaxation in our DFT code, 37 runs (231 atoms): 11 to 37 s each on one H100.", "r²SCAN single point with a search for lower states in our DFT code, 3 runs (231 atoms): 14 to 19 s each on one H100.", "HSE06 relaxation in our DFT code, 3 runs (231 atoms): 16 to 24 s each on one H100.", "HSE06 single point with a search for lower states in our DFT code, 6 runs (231 to 232 atoms): 33 to 42 s each on one H100.", "TASK single point with a search for lower states in our DFT code, 3 runs (231 atoms): 14 to 23 s each on one H100.", "r²SCAN displacements of hydrogen in our DFT code (231 atoms): 1,232 s on 16 vCPUs (Intel Xeon 6975P-C)."]}